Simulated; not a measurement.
{"formula": "HfIr4Zn2Sn", "space_group": "P4/mmm", "property": "orbital make-up of the electronic states", "method": {"name": "r²SCAN, with Löwdin's projections of the states", "program": "our DFT code", "known_error": "In our tests on 61 crystals, our DFT code and VASP agreed within 0.05 eV on a centre and 1 point on a share nine times in ten, but another choice of orbitals often changes a share by 10 to 60% of itself, and typically moves a centre by 0.1 eV, or by 0.3 for an early metal's d and 0.7 for a metal's p."}, "notes": ["Our DFT code projects the states on free atoms' orbitals, made orthogonal by Löwdin's method, and our own script averages over energy, so counts and shares are approximate.", "A shell's centre is the mean energy of the middle 80% of its filled states, over all its element's atoms, and its marks are the means around their 10% and 90% points. Its count includes its share of the bonds, so a formally empty shell has one too.", "In our tests against measurement (in arXiv:1505.05245 and arXiv:2007.11150), r²SCAN put the d states of Zn and Cd 1.6 to 3.2 eV too high.", "Energies are from the Fermi level, and states are counted down to −12 eV, or −17 for Hf 5d, Zn 3d, Sn 5s and Sn 5p. A shell may have gaps between its marks, so its centre is a mean and needn't be a level. Weight in a distant band can pull a mark far out, and the centre too.", "Densities of states are of both spins, and are converged to about 5%, except beside narrow peaks and in dips. Those at the Fermi level are averaged over about 0.1 eV, so beside a steep edge they take in its tail.", "The rest of the states lies in shells that aren't named, such as most elements' outer s, or in no orbital, as between the atoms. Most metals' empty p shells aren't projected on, so their neighbours' counts and shares take in part of that weight.", "These states are calculated without spin–orbit coupling, which would split Hf 5d, Ir 5d and Sn 5p."], "structure": {"cell": {"a": 4.241, "c": 6.815}, "sites": [["Hf", "1a", 0, 0, 0], ["Ir", "4i", 0, 0.5, 0.2536], ["Zn", "1b", 0, 0, 0.5], ["Zn", "1c", 0.5, 0.5, 0], ["Sn", "1d", 0.5, 0.5, 0.5]], "relaxed_in": "r²SCAN", "starting_structure": "a calculated one from the Open Quantum Materials Database"}, "values": {"filled_shells": {"Hf 5d": {"electrons_per_atom": 3.1, "centre_eV": -3.59, "lower_mark_eV": -6.4, "upper_mark_eV": -1.4}, "Ir 5d": {"electrons_per_atom": 8.3, "centre_eV": -2.96, "lower_mark_eV": -5.5, "upper_mark_eV": -1.2}, "Zn 3d": {"electrons_per_atom": 10.0, "centre_eV": -7.49, "lower_mark_eV": -7.8, "upper_mark_eV": -6.6}, "Sn 5s": {"electrons_per_atom": 1.3, "centre_eV": -9.3, "lower_mark_eV": -11.1, "upper_mark_eV": -4.8}, "Sn 5p": {"electrons_per_atom": 2.9, "centre_eV": -5.06, "lower_mark_eV": -8.0, "upper_mark_eV": -1.7}}, "states_at_the_fermi_level_per_eV_per_atom": 0.25, "mean_states_per_eV_per_atom_in_ranges_from_the_fermi_level": {"−1.5 to 0 eV": 0.57, "−0.3 to 0 eV": 0.18, "0 to 0.3 eV": 0.25, "0 to 1.5 eV": 0.33}, "shares_at_the_fermi_level_percent": {"Ir 5d": 54, "Hf 5d": 6, "Sn 5p": 5, "Sn 5s": 2, "Zn 3d": 1, "the rest": 33}, "states_at_the_fermi_level_per_eV_per_atom_of_its_element": {"Hf 5d": 0.12, "Ir 5d": 0.27, "Zn 3d": 0.009, "Sn 5s": 0.035, "Sn 5p": 0.091}}, "ground_state": {"method": "r²SCAN", "program": "our DFT code", "energy_above_hull_meV_per_atom": 55, "magnetic_order": "none"}, "notes_on_the_results": {"notes": ["Within 1.5 eV of the Fermi level the density of states, per eV and atom and averaged over about 0.1 eV, is highest (1.35) at the lower end of that range. Within 1.5 eV of the Fermi level it is lowest (0.14) at −0.25 eV."]}, "run_times": {"this_property": ["Our DFT code, r²SCAN single point with density of states (8 atoms, 405 k-points, 2,560-point k-mesh for the density of states): 16 s on 16 vCPUs (AMD EPYC)."]}}